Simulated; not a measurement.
{"step": "TiI4* → TiI3* + I*", "covered_by": "I*, 9 in the cell, or 6.4 a nm²", "face": "Al₃Ti(110)", "about": "Part of a network of reactions for the thermal atomic layer deposition of Al3Ti on itself. The slab was cut from the crystal at rev-vdW-DF2's lattice (a = 3.833, c = 8.610 Å), and is 8.1 Å thick, with its lowest 57% of atoms held and Al outermost. In rev-vdW-DF2 it had the lowest surface energy of 23 endings of 9 low-index faces that aren't polar, each in its smallest cell, at chemical potentials midway between those of the film's equilibria with its two neighbouring solids. In rev-vdW-DF2's tests of this slab with Cl, CO and an adatom, a finer k-mesh than the energies' moved an energy of adsorption by up to 0.03 eV (1.9%), a wider cell (where the site was the same) by 0.007 eV (0.5%), and more held layers by 0.07 eV (4.5%), where the percentages are of those energies' mean size.", "method": "Plane-wave PAW DFT in our DFT code. rev-vdW-DF2 made the structures and vibrations, from starts that learned potentials proposed, and r²SCAN+rVV10, optB88-vdW and RPBE are single points on those structures. optB88-vdW is close kin to rev-vdW-DF2, so their agreement shows little. RPBE has no dispersion, so it binds large fragments too weakly, to the slab and to each other. A star marks what is adsorbed. Energies are electronic, with no zero-point energy unless they say so. PET-MAD ran with D3 dispersion. The slab is Al66Ti18, with its lowest 48 atoms held, in a cell of 1.40 nm² by 30 Å, with a dipole correction. Its k-mesh is 2×2 shifted for structures and 3×3 shifted for energies, which are extrapolated from a Gaussian smearing of 0.2 eV. Each energy had a search for lower electronic states. rev-vdW-DF2's also tested for a magnet, and the other methods have spin only where it found one. In a bond or a structure the slab's atoms are marked (s) and the layer's (l), and z is from the slab's highest atom under the layer alone. Atoms count as bonded within 1.22 times the sum of their covalent radii plus 0.1 Å, and hollows of different stacking aren't told apart. Wavenumbers are with the slab held still, so by the reduced mass the stretch of a bond to one of its atoms is too low, by up to about half where that atom is much the lighter. The layer is held still too, so the stretch of a heavy atom's bond to one of its light atoms can be several times too low. The layer's copies are spectators, and whatever the equation names is added to them. Every structure has that same count, which stay whole on the slab but are arranged anew, and its energy is taken against the layer alone, as its own search arranged it, which needn't be the lowest way. What is added can squeeze the spectators into the rest of a small cell, which can cost more than on a wide face at this coverage. Only a metal atom that is added, bare or in a complex, may bond to spectators, and not if one of its ligands is their like. Any other bond to one counts as another species, and so as another step. Whether such a layer would form, or last at a process's temperature, isn't tested here. Each reactant and product is at its lowest found, in a cell of its own with the whole layer. But TiI4* was sought by landing the free molecule, so a lower form may lie behind a barrier. A path may pass through such a form, and the values still count from the given one.", "the_layer_alone_in_rev-vdW-DF2": {"copies_by_their_bonds": {"I to 1 Al": 3, "I to 1 Al and 1 Ti": 2, "I to 2 Al and 1 Ti": 2, "I to 2 Al": 2}}, "search": "The learned potential PET-MAD began 36 scans and 80 guesses with the bonds half made, tried tops in 64 further arrangements of the spectators, and refined the lowest.", "known_errors": ["Against 15 barriers of small molecules on Ru, Rh, Ir and NiAl, derived from measurements (three are those of functionals that match molecular beams, one of them RPBE), the mean absolute error was 0.41 eV (46% of the mean size) in rev-vdW-DF2, 0.50 (55%) in r²SCAN+rVV10, 0.35 (39%) in optB88-vdW and 0.16 (18%) in RPBE. On average rev-vdW-DF2 put the 7 from the gas 0.56 eV (77%) too low, the 5 splittings on the surface 0.29 eV (31%) too low and the 3 recombinations 0.28 eV (22%) too high. In rev-vdW-DF2, 29 differences between them of over 0.2 eV (0.87 on average) were 58% off, and 86% had the right sign. So rev-vdW-DF2 missed our pass mark (0.2 eV and 25%, with differences under 50% off and 85% right in sign). RPBE met it. Trends between faces are barely tested. No measured case had a halogen, a precursor or a large ligand, or was on Mo or a silicide.", "In all 26 whole reactions that were checked against tabulated enthalpies (of metal halides, carbonyls and RuO₄), all four methods put the way from the gaseous precursor to the film too far uphill, by a mean 1.6 to 1.9 eV a molecule (47% to 57% of the mean size). Their spread doesn't show this error, and how it's shared among the steps is unknown.", "That check is of clean faces. Among spectators only two values were checked, water's binding among O on Ru and CO's barrier to burning among O on Rh (with 0.44 of a layer, against the measured 0.5), and the mean absolute error was 0.18 eV (20% of the mean size) in rev-vdW-DF2, 0.33 (37%) in r²SCAN+rVV10, 0.18 (21%) in optB88-vdW and 0.27 (30%) in RPBE. These are too few for a pass.", "A lower arrangement may exist. A fragment that is no step's reactant has seldom had such a start.", "Of 161 random states and tops on covered faces, a search twice as long from another seed found one lower by over 0.1 eV for 29 (18%), by 1.12 eV at most, and only a higher one for 25. It found one for 1 of the 2 that had none.", "In 14 random cases with no spin in the narrower cells, VASP's r²SCAN+rVV10 gave the saddles' heights over their two ends within 0.008 eV of this program's on average (1.0% of their mean size), and 0.04 eV at worst."], "outcome": "Its barrier is unknown, which doesn't show that the step is slow. The search with the potential found no path from these reactants to these products. That may mean that the layer leaves it no room or reacts with it, or only that the search failed.", "notes": ["TiI4* is bound differently on the clean face (Ti to 4 Al and 1 Ti; I to 1 Al (×4)), so the two faces' values are of unlike states."], "doubts": ["Some of these results are doubtful; see the notes after them."], "notes_on_the_results": {"doubts": ["TiI4* on the clean face has a moment in r²SCAN+rVV10 that differs from rev-vdW-DF2's by over 2 μB, so that energy may include the slab's own magnetism."]}, "run_times": ["a search for a fragment's layers with the learned potential PET-MAD (102 atoms): 2,331 s on 16 vCPUs (AMD EPYC).", "anneals by molecular dynamics, and relaxations with a learned potential, and not DFT (93 atoms): 126 s on one shared H100.", "relaxations with a learned potential, and not DFT (93 atoms): 3 s on one shared H100.", "rev-vdW-DF2 relaxation of a slab in our DFT code, 4 runs (93 atoms): 80 to 104 s each on 16 vCPUs (AMD EPYC).", "rev-vdW-DF2 single point on a slab in our DFT code, with a search for lower electronic states (93 atoms): 282 s on 16 vCPUs (AMD EPYC).", "a search for a fragment's poses with the learned potential PET-MAD (89 atoms): 531 s on 16 vCPUs (AMD EPYC).", "a search for a step's saddles with the learned potential PET-MAD, 2 runs (89 to 98 atoms): 489 to 1,705 s each on 16 vCPUs (AMD EPYC, Intel Xeon).", "a search for a fragment's poses among spectators with the learned potential PET-MAD (98 atoms): 559 s on 16 vCPUs (Intel Xeon)."]}